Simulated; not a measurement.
{"formula": "FeCr2TiO6", "space_group": "P1", "property": "refractive index and optical absorption", "method": {"name": "r²SCAN+U by independent particles, moved to HSE06's gap, without excitons, local fields, phonons or spin–orbit coupling", "program": "dft", "known_error": "We have no test on magnets, and in our tests on 54 other crystals with direct gaps over 1.2 eV, it missed the refractive index measured below the gap by 3% on average."}, "notes": ["In a magnet one shift for all transitions is crude, and those within an ion's own shell, which colour many such crystals, are missing.", "The onsets share the error of HSE06's gap. In our tests on 44 magnetic insulators of 3d metals, HSE06 missed the measured gap, mostly an edge of absorption, by 0.7 eV on average, and was usually too wide.", "Coordinates of k are in the reciprocal axes of the conventional cell.", "The remaining notes are on the crystal's structure and ground state.", "In our tests on oxides, the gap in r²SCAN with a U missed measured ones by 0.5 eV on average, and was about as often too wide as too narrow.", "r²SCAN+U can choose the wrong magnetic order, or give one to a crystal that really has none.", "With a U, an order of the d orbitals can distort a crystal far more than it really does."], "caution": "The crystal's structure or ground state is in some doubt; see the notes after the results.", "structure": {"cell": {"a": 5.038, "b": 5.055, "c": 5.404, "alpha": 62.57, "beta": 62.73, "gamma": 60.21}, "sites": [["Fe", "1a", 0, 0, 0], ["Cr", "1a", 0.2956, 0.2964, 0.1195], ["Cr", "1a", 0.7942, 0.7945, 0.6225], ["Ti", "1a", 0.4947, 0.4991, 0.5145], ["O", "1a", 0.0928, 0.4162, 0.8236], ["O", "1a", 0.2013, 0.8897, 0.3395], ["O", "1a", 0.417, 0.6742, 0.8289], ["O", "1a", 0.5688, 0.2026, 0.3475], ["O", "1a", 0.678, 0.0886, 0.829], ["O", "1a", 0.8884, 0.5675, 0.3465]], "relaxed_in": "r²SCAN+U (U = 2.5 eV on Fe, 1 eV on Cr and 1.4 eV on Ti)", "starting_structure": "a calculated one from the Alexandria database"}, "values": {"refractive_index_at_long_wavelengths": 2.36, "electronic_permittivity": 5.56, "refractive_index_at_589_nm": 2.55, "refractive_index_at_589_nm_by_polarisation": {"at 25° from c": 2.46, "at 36° from b": 2.52, "at 35° from a": 2.66}, "birefringence_at_long_wavelengths": 0.077, "birefringence_at_589_nm": 0.197, "abbe_number": null, "onset_of_direct_absorption_at_1_per_μm_eV": 2.23, "onset_above_band_gap_eV": 0.09, "onset_of_direct_absorption_at_10_per_μm_eV": 3.59, "direct_absorption_at_589_nm_per_μm": 0, "efficiency_of_an_ideal_solar_cell_0.5_μm_thick_by_direct_absorption_percent": 16.2}, "ground_state": {"method": "r²SCAN+U", "program": "dft", "energy_above_hull_meV_per_atom": 48, "magnetic_order": "ferrimagnetic"}, "notes_on_the_results": {"notes": ["Every transition is moved up by 0.64 eV, which makes the least direct gap 2.19 eV, as in HSE06. The band gap in HSE06 is 2.14 eV, and without a phonon or the flip of a spin nothing is absorbed between the two.", "The transition across r²SCAN+U's least direct gap, at the zone-boundary point k = (0.5, 0, 0.5), is weak: its Kane energy 2|p|²/m is 0.04 eV, as a mean over polarisations. No transition at that point up to 3.0 eV higher has a mean Kane energy of 1 eV.", "Some polarisation reaches 1 per μm at 2.19 eV, and at 2.29 eV all of them do, a spread of 0.10 eV. The first polarisation lies at 33° from b and the last at 40° from c, 82° apart.", "Up to 9 eV, the mean ε₂, smoothed, has peaks of 0.87 at 2.4 eV, 5.1 at 4.0 eV, 6.6 at 6.6 eV and 6.6 at 8.0 eV.", "The mean index rises by 0.0023 from 656 to 486 nm, for an Abbe number of 668.7, which doesn't count, since the crystal absorbs at or near those wavelengths.", "Sunlight (AM1.5G) offers 11.7 mA/cm² above the band gap of 2.14 eV, of which a film 500 nm thick on a mirror, with no reflection at its front, absorbs 9.6 by direct transitions. With only the radiative loss of a perfect absorber with that gap, a film's efficiency would be 16.2%.", "The remaining notes are on the crystal's structure and ground state.", "The crystal's structure is within 0.1 Å of space group R3.", "The crystal's relaxation began in space group R3 with 10 atoms in the primitive cell, and didn't keep that symmetry."]}, "run_times": {"this_property": ["HSE06 single point with band energies (10 atoms, 4×4×4 k-mesh, bands at 5 k-points, spin-polarised): 56 s on 16 vCPUs (AMD EPYC).", "r²SCAN+U single point with independent-particle optics, 2 runs (10 atoms, 448 k-points, spin-polarised): 2.5 min (1 k-point for the optics, 34 empty bands) and 7.6 min (46 empty bands) on 16 vCPUs (AMD EPYC).", "Together these used 3.0 vCPU-hours."]}}